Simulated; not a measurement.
{"material": "amorphous In₅₃Ge₂₂Zn₁₃Al₁₂ oxide", "nominal_atomic_percent": {"Al": 4.72, "Ge": 8.64, "In": 20.83, "O": 60.71, "Zn": 5.11}, "how_its_cells_were_made": "The learned potential PET-MAD-S 1.6 cooled 6 melts of about 99 atoms (starting temperature 3400 to 3900 K) at 76 to 85 K/ps, with its pressure corrected to DFT's, to 45% of their starting temperature, and then to 300 K in a few ps. VASP, in r²SCAN+rVV10 without spin, then relaxed each glass's atoms and volume at 0 K. Springs kept the hot anions from pairing. So fast a quench leaves more disorder than a real glass has, and the composition may really crystallise or unmix.", "cell": "Number 4 of 5. One cell's values scatter about the glass's.", "atoms_in_the_cell": {"Al": 5, "Ge": 9, "In": 21, "O": 62, "Zn": 5}, "structure": {"method": "A learned potential's quench, last relaxed in r²SCAN+rVV10 by our DFT code.", "cubic_cell_side_angstrom": 10.888, "positions_angstrom": {"Al": [[4.72, 6.65, 7.56], [1.88, 4.9, 8.66], [10.35, 5.07, 6.27], [4.63, 10.3, 3.66], [1.35, 2.8, 5.14]], "Ge": [[6.06, 3.71, 6.22], [10.54, 8.62, 9.23], [2.48, 1.88, 8.1], [9.58, 8.14, 6.26], [1.53, 0.14, 4.37], [8.84, 8.06, 0.8], [9.84, 3.23, 2.16], [7.17, 4.46, 3.68], [5.24, 6.75, 10.56]], "In": [[0.88, 2.34, 10.57], [9.97, 5.23, 10.35], [5.89, 1.61, 9.23], [8.79, 2.92, 8.46], [10.8, 0.03, 7.09], [2.49, 5.84, 5.85], [9.17, 10.4, 3.41], [1.13, 10.24, 0.73], [1.61, 8.11, 3.32], [4.09, 2.89, 3.91], [4.14, 1.84, 0.94], [4.44, 9.87, 9.25], [7.74, 6.08, 8.09], [6.95, 4.07, 0.42], [6.32, 0.61, 6.26], [3.3, 9.02, 6.11], [8.81, 0.16, 10.8], [9.2, 2.2, 5.18], [5.3, 6.81, 3.91], [9.46, 6.49, 3.22], [2.14, 4.95, 2.4]], "O": [[5.07, 2.33, 5.65], [0.23, 1.2, 5.2], [7.63, 8.95, 10.73], [6.7, 2.57, 7.5], [7.56, 3.59, 5.19], [2.39, 4.26, 4.49], [5.9, 6.9, 8.92], [4.98, 10.18, 5.37], [1.82, 10.46, 6.07], [1.07, 0.97, 8.6], [6.3, 6.04, 0.84], [10.61, 3.51, 9.31], [0.9, 5.31, 7.19], [0.61, 3.57, 1.65], [9.17, 1.38, 7.08], [2.38, 0.99, 0.38], [5.42, 4.62, 4.42], [3.32, 5.61, 7.83], [7.85, 1.69, 9.9], [3.61, 3.55, 2.02], [10.59, 0.86, 0.59], [0.62, 6.35, 2.83], [3.93, 8.37, 7.98], [9.14, 6.37, 1.05], [8.96, 4.68, 7.18], [2.32, 2.7, 6.6], [2.08, 8.52, 1.3], [1.82, 7.7, 5.32], [2.43, 3.26, 9.25], [10.24, 9.0, 0.27], [3.96, 0.94, 8.34], [10.86, 8.57, 7.4], [6.3, 10.51, 8.16], [8.87, 8.44, 2.57], [5.22, 0.21, 10.81], [10.72, 3.73, 5.21], [7.63, 0.7, 4.6], [9.88, 6.63, 5.39], [7.29, 6.24, 3.67], [3.6, 6.24, 10.79], [7.96, 4.69, 9.58], [9.49, 10.08, 8.9], [5.31, 3.05, 10.58], [5.34, 8.91, 2.79], [7.76, 10.88, 1.79], [5.97, 5.25, 7.05], [8.01, 7.95, 7.1], [9.04, 4.44, 3.25], [1.35, 8.98, 9.64], [4.46, 7.1, 5.8], [9.49, 7.17, 9.36], [3.45, 6.68, 2.95], [4.95, 0.99, 2.87], [1.1, 5.74, 10.02], [6.69, 3.3, 2.43], [4.95, 8.5, 0.01], [2.91, 9.91, 3.72], [9.0, 3.55, 0.7], [2.26, 1.72, 3.95], [0.45, 10.13, 3.17], [9.44, 1.8, 3.08], [9.56, 9.62, 5.36]], "Zn": [[6.21, 9.77, 1.09], [3.91, 8.06, 1.62], [2.04, 7.34, 10.47], [7.7, 9.27, 8.56], [6.96, 1.42, 2.86]]}}, "density": {"method": "The volume that VASP's r²SCAN+rVV10 gave after the learned potential's quench.", "known_error": "It was 4% from the measured density (root mean square) in 45 oxide glasses and dense films.", "g_per_cm3": 5.81}, "thermal_conductivity": {"method": "Calculated by the harmonic theory of Allen and Feldman, in r²SCAN+rVV10 without spin, by our plane-wave PAW DFT code. That relaxed the cell's atoms again at its volume, to 0.003 eV/Å, and found its force constants by perturbation theory, at 500 eV and Γ. They were interpolated to 4×4×4 wavevectors, with the long-ranged forces of the Born charges. A mode's diffusivity sums its couplings to the others by the heat flux, and we gave that sum's delta function a Gaussian's standard deviation of 1.1 meV, which is four spacings of the lower half of the modes. The modes have Bose–Einstein statistics, and the structure is frozen at every temperature. Anharmonicity, the long free paths of sound waves, any electrons' heat and a film's interfaces are left out.", "known_error": "It usually reads low, and it failed its check on films. For about 55 bulk oxide glasses at room temperature, it gave a median 0.8 of the measured value, and 0.65 to 1.1 for eight in ten. About a quarter of those were measured as diffusivities, which we multiplied by our own heat capacities. For 19 oxide and nitride films the median was 0.8 too, but that range was 0.5 to 1.6, and it predicted the changes between one laboratory's films no better than assuming none. In–Zn and In–Ga–Zn oxides read 0.45 to 0.75, and no oxide of Hf or Zr could be checked. Other temperatures are nearly unchecked, and the cold values can be much lower still, as Si₃N₄'s was at 100 K.", "at_300_k_w_per_m_k": 0.723, "along_x_y_and_z_at_300_k_w_per_m_k": [0.73, 0.737, 0.703], "by_temperature_w_per_m_k": {"100 K": 0.411, "150 K": 0.537, "200 K": 0.623, "250 K": 0.682, "300 K": 0.723, "400 K": 0.774, "500 K": 0.803, "600 K": 0.82}}, "dielectric_response": {"method": "Perturbation theory in r²SCAN+rVV10 by our DFT code, on a shifted 2×2×2 mesh, with the ions' part from the harmonic modes at Γ. One soft mode can dominate that part in a cell.", "known_error": "These weren't themselves checked against measurements. In 356 oxide cells both constants were a median 2% above those of a method in VASP, whose static constant erred by about 25% against measured oxides. That one was 1.6 to 1.8 times too high for five of nine films with much La or Zr, and only 0.4 to 0.6 of the four highest measured constants, those of Nb₂O₅, SrTa₂O₆, LaLuO₃ and a bismuth borate.", "electronic_dielectric_constant": 3.86, "static_dielectric_constant": 12.3, "mean_born_charges_e": {"Al": 2.85, "Ge": 3.38, "In": 3.27, "O": -2.0, "Zn": 2.12}}, "notes_on_the_results": {"remarks": ["One melt gave no relaxation. The relaxation stalled."]}, "run_times": ["r²SCAN+rVV10 relaxation, perturbation theory with a field and Allen–Feldman sums in our DFT code (102 atoms): 583 s on 16 vCPUs (AMD EPYC)."]}